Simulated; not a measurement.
{"formula": "Zr11Co4In9", "space_group": "Cmmm", "property": "orbital make-up of the electronic states", "method": {"name": "r²SCAN, with Löwdin's projections of the states", "program": "our DFT code", "known_error": "In our tests on 61 crystals, our DFT code and VASP agreed within 0.05 eV on a centre and 1 point on a share nine times in ten, but another choice of orbitals often changes a share by 10 to 60% of itself, and typically moves a centre by 0.1 eV, or by 0.3 for an early metal's d and 0.7 for a metal's p."}, "notes": ["Our DFT code projects the states on free atoms' orbitals, made orthogonal by Löwdin's method, and our own script averages over energy, so counts and shares are approximate.", "A shell's centre is the mean energy of the middle 80% of its filled states, over all its element's atoms, and its marks are the means around their 10% and 90% points. Its count includes its share of the bonds, so a formally empty shell has one too.", "Energies are from the Fermi level, and states are counted down to −12 eV, or −17 for Zr 4d, In 5s and In 5p. A shell may have gaps between its marks, so its centre is a mean and needn't be a level. Weight in a distant band can pull a mark far out, and the centre too.", "Densities of states are of both spins, and are converged to about 5%, except beside narrow peaks and in dips. Those at the Fermi level are averaged over about 0.1 eV, so beside a steep edge they take in its tail.", "The rest of the states lies in shells that aren't named, such as most elements' outer s, or in no orbital, as between the atoms. Most metals' empty p shells aren't projected on, so their neighbours' counts and shares take in part of that weight.", "These states are calculated without spin–orbit coupling, which would split In 5p.", "The remaining notes are on the crystal's structure and ground state.", "r²SCAN puts the magnetic metals Cr, Fe and Co too low in energy beside many of their compounds, so one that has been made can seem unstable, most of all where that element is among its competing phases.", "r²SCAN can give a metal moments that are too large, or that the real one lacks, and can choose the wrong order."], "structure": {"cell": {"a": 14.067, "b": 20.86, "c": 3.276}, "sites": [["Zr", "2a", 0, 0, 0], ["Zr", "4g", 0.3164, 0, 0], ["Zr", "4i", 0, 0.1504, 0], ["Zr", "4i", 0, 0.3752, 0], ["Zr", "8p", 0.2458, 0.1727, 0], ["Co", "8q", 0.1496, 0.3991, 0.5], ["In", "2c", 0.5, 0, 0.5], ["In", "8q", 0.1039, 0.2596, 0.5], ["In", "8q", 0.1503, 0.0716, 0.5]], "relaxed_in": "r²SCAN", "starting_structure": "a calculated one from the Alexandria database"}, "values": {"filled_shells": {"Zr 4d": {"electrons_per_atom": 3.1, "centre_eV": -1.94, "lower_mark_eV": -4.8, "upper_mark_eV": -0.4}, "Co 3d": {"electrons_per_atom": 7.8, "centre_eV": -2.25, "lower_mark_eV": -3.4, "upper_mark_eV": -1.1}, "In 5s": {"electrons_per_atom": 1.1, "centre_eV": -6.33, "lower_mark_eV": -8.3, "upper_mark_eV": -3.2}, "In 5p": {"electrons_per_atom": 2.3, "centre_eV": -2.83, "lower_mark_eV": -6.2, "upper_mark_eV": -0.9}}, "states_at_the_fermi_level_per_eV_per_atom": 0.4, "mean_states_per_eV_per_atom_in_ranges_from_the_fermi_level": {"−1.5 to 0 eV": 0.76, "−0.3 to 0 eV": 0.51, "0 to 0.3 eV": 0.47, "0 to 1.5 eV": 0.71}, "shares_at_the_fermi_level_percent": {"Zr 4d": 68, "In 5p": 13, "Co 3d": 11, "In 5s": 1, "the rest": 7}, "states_at_the_fermi_level_per_eV_per_atom_of_its_element": {"Zr 4d": 0.59, "Co 3d": 0.27, "In 5s": 0.014, "In 5p": 0.14}}, "ground_state": {"method": "r²SCAN", "program": "our DFT code", "energy_above_hull_meV_per_atom": 19, "magnetic_order": "antiferromagnetic"}, "notes_on_the_results": {"notes": ["Within 1.5 eV of the Fermi level the density of states, per eV and atom and averaged over about 0.1 eV, is highest (1.14) at −1.15 eV. Within 1.5 eV of the Fermi level it is lowest (0.40) at the Fermi level."]}, "run_times": {"this_property": ["Our DFT code, r²SCAN single point with density of states (48 atoms, 99 k-points, 400-point k-mesh for the density of states, spin-polarised): 11 min on 16 vCPUs (AMD EPYC)."]}}